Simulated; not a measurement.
{"formula": "Ba3Pt4Al4", "space_group": "Cmcm", "property": "surface energy and work function", "of": {"face": "(0 0 1)", "terminations": ["Pt, with 2 Ba at 0.88 Å beneath it as cut", "Al, with BaPt2Al2 at 1.47 Å beneath it as cut"]}, "method": {"name": "r²SCAN on a slab", "program": "dft", "known_error": "In our r²SCAN tests, work functions were 0.2 eV too low on average and up to 0.7 (37 faces of 16 crystals), and five elements' mean surface energies within 21% of measurement; compounds' are untested."}, "notes": ["The surface stress is rough: in our test on one face of a metal, it went from 0.8 to 1.9 N/m with the mesh and the thickness.", "The cut breaks 11.4 Ba–Pt (3.37 to 4.06 Å), 9.1 Ba–Al (3.49 to 3.56 Å), 9.1 Pt–Al (2.49 to 2.59 Å) and 4.6 Ba–Ba (3.82 Å) bonds per nm², for the two new faces together.", "The slab's two sides differ, so its energy and stress are their means, and any pair of numbers is in the order of the terminations.", "The slab is bare and stoichiometric. A learned potential (PET-OMat) chose its cut and starting positions, from which r²SCAN relaxed it, with its middle held. A reconstruction may have been missed, and no other thickness was tried.", "The values leave out spin–orbit coupling."], "caution": "Some of these results are doubtful; see the notes after them.", "structure": {"cell": {"a": 10.707, "b": 8.179, "c": 12.011}, "sites": [["Ba", "4c", 0, 0.0085, 0.25], ["Ba", "8e", 0.22, 0, 0], ["Pt", "8f", 0, 0.3113, 0.5735], ["Pt", "8g", 0.189, 0.3322, 0.25], ["Al", "8f", 0, 0.385, 0.1273], ["Al", "8g", 0.1328, 0.6333, 0.25]], "relaxed_in": "r²SCAN", "starting_structure": "a calculated one from the Materials Project", "slab": {"atoms": 22, "thickness_A": 12.0, "surface_cell": {"a": 6.74, "b": 6.74, "gamma": 105.3}}}, "values": {"mean_surface_energy_J_per_m2": 0.87, "work_function_eV": [2.34, 3.17], "mean_tensile_surface_stress_averaged_over_directions_N_per_m": 0.3, "outer_atoms_move_out_from_slab_middle_A": [{"Pt": -0.88}, {"Al": -0.17}]}, "ground_state": {"method": "r²SCAN", "program": "dft", "energy_above_hull_meV_per_atom": 16, "magnetic_order": "none"}, "notes_on_the_results": {"notes": ["Relaxing moves Pt atoms by up to 1.5 Å, so the values are of a face that has rearranged, and may no longer end as it was cut.", "Another cut of this face gives 0.88 J/m²."]}, "run_times": {"this_property": ["The learned potential PET-OMat, first guess at the structure, which DFT may not use (22 atoms): 9 s on 4 vCPUs (AMD EPYC).", "The learned potential PET-OMat, screening and relaxations of candidate slabs, 3 runs (at most 112 atoms): from 93 s (1 face) to 6.5 min (13 faces) on 16 vCPUs (AMD EPYC), summing to 10 min.", "r²SCAN relaxation in a fixed cell, 4 runs (cell with vacuum): from 33 s (22 atoms, 36 k-points, 5 steps) to 80 s (44 atoms, 18 k-points, 6 steps) on 16 vCPUs (AMD EPYC), summing to 3.5 min.", "r²SCAN single point, 7 runs: from 34 s (22 atoms, 81 k-points, cell with vacuum) to 52 s (22 atoms, 455 k-points) on 16 vCPUs (AMD EPYC), summing to 4.9 min.", "Together these used 5.0 vCPU-hours.", "These runs were for 4 cuts of its faces together."]}}